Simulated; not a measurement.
{"material": "amorphous In₇₄Ga₂₆ oxide", "nominal_atomic_percent": {"Ga": 10.4, "In": 29.6, "O": 60.0}, "how_its_cells_were_made": "The learned potential PET-MAD-S 1.6 cooled 6 melts of about 100 atoms (starting temperature 3300 to 4000 K) at 73 to 240 K/ps, with its pressure corrected to DFT's, to 45% of their starting temperature, and then to 300 K in a few ps. VASP, in r²SCAN+rVV10 without spin, then relaxed each glass's atoms and volume at 0 K. Springs kept the hot anions from pairing. So fast a quench leaves more disorder than a real glass has, and the composition may really crystallise or unmix.", "cell": "Number 6 of 6. One cell's values scatter about the glass's.", "atoms_in_the_cell": {"Ga": 10, "In": 30, "O": 60}, "structure": {"method": "A learned potential's quench, last relaxed in r²SCAN+rVV10 by our DFT code.", "cubic_cell_side_angstrom": 10.927, "positions_angstrom": {"Ga": [[7.12, 7.09, 4.89], [8.97, 0.99, 5.37], [8.78, 8.6, 0.19], [3.48, 1.21, 5.69], [8.94, 5.45, 10.29], [0.68, 9.78, 9.83], [1.25, 6.42, 7.5], [5.03, 4.37, 4.31], [10.12, 2.4, 3.1], [8.87, 3.34, 8.27]], "In": [[3.87, 7.3, 2.84], [3.41, 6.98, 9.53], [6.73, 10.69, 1.0], [3.51, 9.95, 7.66], [0.47, 9.65, 6.54], [6.21, 1.92, 7.3], [4.3, 1.47, 2.69], [0.87, 7.45, 0.93], [9.1, 9.47, 3.33], [6.22, 9.99, 4.87], [9.18, 1.64, 10.88], [2.02, 9.89, 3.74], [0.96, 1.61, 8.27], [0.53, 3.51, 5.67], [3.35, 4.05, 6.98], [6.28, 5.18, 7.69], [9.47, 5.79, 2.32], [9.19, 7.44, 7.79], [3.76, 3.76, 10.37], [3.53, 9.5, 0.42], [4.08, 7.42, 5.92], [6.23, 8.64, 8.82], [0.72, 4.54, 9.9], [0.57, 6.95, 4.58], [6.16, 6.56, 0.24], [1.64, 1.46, 0.93], [6.87, 3.64, 1.58], [8.95, 10.74, 8.46], [2.1, 4.47, 2.32], [8.25, 4.32, 4.87]], "O": [[10.47, 5.78, 0.42], [1.88, 8.14, 10.19], [7.23, 0.7, 5.85], [2.71, 7.68, 7.54], [7.95, 1.72, 8.59], [2.29, 5.24, 0.31], [4.72, 0.13, 1.13], [7.31, 1.82, 0.77], [10.65, 2.01, 1.38], [1.9, 2.72, 9.86], [3.72, 5.29, 3.35], [1.57, 5.31, 5.97], [0.82, 6.22, 2.65], [5.47, 6.65, 9.07], [10.76, 5.96, 8.58], [8.94, 7.87, 1.98], [10.61, 9.07, 0.37], [8.41, 10.47, 10.65], [0.77, 3.4, 3.57], [4.76, 5.46, 6.14], [0.05, 7.56, 6.49], [10.61, 3.23, 7.6], [10.57, 0.71, 9.61], [9.7, 3.58, 10.09], [4.43, 0.89, 7.29], [4.23, 2.98, 5.34], [5.42, 4.56, 0.32], [7.82, 9.18, 7.77], [9.59, 2.74, 5.07], [2.43, 8.69, 2.05], [1.99, 10.75, 10.79], [5.43, 7.86, 4.23], [8.76, 3.72, 2.77], [6.73, 8.62, 0.11], [4.51, 0.25, 4.4], [7.59, 6.5, 6.61], [6.66, 5.41, 4.08], [10.1, 0.37, 6.68], [5.67, 3.02, 3.13], [1.61, 10.51, 8.21], [2.05, 2.32, 6.57], [3.19, 2.84, 1.39], [0.1, 9.1, 4.26], [2.53, 5.21, 8.59], [2.6, 7.81, 4.53], [5.18, 9.02, 6.73], [7.92, 4.82, 8.88], [4.31, 7.38, 0.77], [8.51, 7.24, 9.82], [7.81, 5.46, 0.93], [9.63, 0.62, 3.67], [9.53, 5.95, 4.42], [4.92, 3.54, 8.38], [7.99, 8.69, 4.94], [7.38, 3.57, 6.64], [10.4, 9.12, 8.47], [2.32, 10.52, 5.73], [4.36, 9.25, 9.44], [7.17, 10.29, 2.95], [2.26, 0.8, 2.86]]}}, "density": {"method": "The volume that VASP's r²SCAN+rVV10 gave after the learned potential's quench.", "known_error": "It was 4% from the measured density (root mean square) in 45 oxide glasses and dense films.", "g_per_cm3": 6.49}, "thermal_conductivity": {"method": "Calculated by the harmonic theory of Allen and Feldman, in r²SCAN+rVV10 without spin, by our plane-wave PAW DFT code. That relaxed the cell's atoms again at its volume, to 0.003 eV/Å, and found its force constants by perturbation theory, at 500 eV and Γ. They were interpolated to 4×4×4 wavevectors, with the long-ranged forces of the Born charges. A mode's diffusivity sums its couplings to the others by the heat flux, and we gave that sum's delta function a Gaussian's standard deviation of 1 meV, which is four spacings of the lower half of the modes. The modes have Bose–Einstein statistics, and the structure is frozen at every temperature. Anharmonicity, the long free paths of sound waves, any electrons' heat and a film's interfaces are left out.", "known_error": "It usually reads low, and it failed its check on films. For about 55 bulk oxide glasses at room temperature, it gave a median 0.8 of the measured value, and 0.65 to 1.1 for eight in ten. About a quarter of those were measured as diffusivities, which we multiplied by our own heat capacities. For 19 oxide and nitride films the median was 0.8 too, but that range was 0.5 to 1.6, and it predicted the changes between one laboratory's films no better than assuming none. In–Zn and In–Ga–Zn oxides read 0.45 to 0.75, and no oxide of Hf or Zr could be checked. Other temperatures are nearly unchecked, and the cold values can be much lower still, as Si₃N₄'s was at 100 K.", "at_300_k_w_per_m_k": 0.808, "along_x_y_and_z_at_300_k_w_per_m_k": [0.836, 0.797, 0.792], "by_temperature_w_per_m_k": {"100 K": 0.454, "150 K": 0.596, "200 K": 0.693, "250 K": 0.761, "300 K": 0.808, "400 K": 0.865, "500 K": 0.896, "600 K": 0.914}}, "dielectric_response": {"method": "Perturbation theory in r²SCAN+rVV10 by our DFT code, on a shifted 2×2×2 mesh, with the ions' part from the harmonic modes at Γ. One soft mode can dominate that part in a cell.", "known_error": "These weren't themselves checked against measurements. In 356 oxide cells both constants were a median 2% above those of a method in VASP, whose static constant erred by about 25% against measured oxides. That one was 1.6 to 1.8 times too high for five of nine films with much La or Zr, and only 0.4 to 0.6 of the four highest measured constants, those of Nb₂O₅, SrTa₂O₆, LaLuO₃ and a bismuth borate.", "electronic_dielectric_constant": 4.3, "static_dielectric_constant": 16.4, "mean_born_charges_e": {"Ga": 3.04, "In": 3.24, "O": -2.13}}, "notes_on_the_results": {"remarks": ["2 of the 6 melts showed Bragg peaks at first, and ended amorphous only when cooled again, faster."]}, "run_times": ["r²SCAN+rVV10 relaxation, perturbation theory with a field and Allen–Feldman sums in our DFT code (100 atoms): 643 s on 16 vCPUs (AMD EPYC)."]}